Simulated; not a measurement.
{"formula": "LaNpF6", "space_group": "Amm2", "property": "orbital make-up of the electronic states", "method": {"name": "r²SCAN+U (U = 1 eV on Np), with Löwdin's projections of the states", "program": "dft", "known_error": "We haven't tested it with a U on an f shell, and without a U another choice of orbitals often changes a share by 10 to 60% of itself, and typically moves a centre by 0.1 eV, or by 0.3 for an early metal's d and 0.7 for a metal's p."}, "notes": ["The DFT code projects the states on free atoms' orbitals, made orthogonal by Löwdin's method, and our own script averages over energy, so counts and shares are approximate.", "A shell's centre is the mean energy of the middle 80% of its filled states, over all its element's atoms, and its marks are the means around their 10% and 90% points. Its count includes its share of the bonds, so a formally empty shell has one too.", "What a shell has below the lowest energy that is counted, as in the 2s bands of N, O and F, is left out, so its count can be short.", "Energies are from the valence-band top, and states are counted down to −12 eV. A shell may have gaps between its marks, so its centre is a mean and needn't be a level. Weight in a distant band can pull a mark far out, and the centre too.", "The U lowers the filled states of the shell that it acts on and raises the empty ones, so these figures depend on its size.", "In reality the 5f states of Np are much changed by spin–orbit coupling and by correlation, which are left out, so their figures are only a rough guide.", "The shares of the highest filled and the lowest empty state are means over any states that are degenerate with them. Those within 0.3 eV can differ, since a flatter band nearby can outweigh that state.", "Most metals' empty p shells aren't projected on, so their neighbours' counts and shares take in part of that weight.", "The d shells of La and Np are wide enough to take in part of the neighbours' states, so their weight in the filled states can be too high.", "The f shell of La is empty in the free atom, so its count is mixed in from other states, and its weight in the filled states depends much on the projection.", "r²SCAN puts the empty f levels of La too low, so their share of the lowest empty states can be too high.", "The remaining notes are on the crystal's structure and ground state.", "The ground state's moments on neptunium are the spins alone, without the orbital moments that spin–orbit coupling brings. The real moments on neptunium, and their order, may be quite different, or they may vanish.", "With spin–orbit coupling a gap in r²SCAN+U is usually too narrow, so it needn't be nearer the real one than the gap without.", "r²SCAN+U can choose the wrong magnetic order, or give one to a crystal that really has none."], "caution": "The crystal's structure or ground state is in some doubt; see the notes after the results.", "values": {"filled_shells": {"La 5d": {"electrons_per_atom": 0.9, "centre_eV": -6.69, "lower_mark_eV": -7.5, "upper_mark_eV": -5.3}, "La 4f": {"electrons_per_atom": 0.2, "centre_eV": -5.86, "lower_mark_eV": -7.1, "upper_mark_eV": -4.7}, "Np 6d": {"electrons_per_atom": 0.9, "centre_eV": -6.69, "lower_mark_eV": -7.5, "upper_mark_eV": -5.3}, "Np 5f": {"electrons_per_atom": 4.2, "centre_eV": -0.25, "lower_mark_eV": -2.1, "upper_mark_eV": 0.0}, "F 2p": {"electrons_per_atom": 5.5, "centre_eV": -5.83, "lower_mark_eV": -7.2, "upper_mark_eV": -4.7}}, "shares_within_0.3_eV_of_the_valence_band_top_percent": {"Np 5f": 97, "F 2p": 2}, "shares_within_0.3_eV_of_the_conduction_band_bottom_percent": {"La 4f": 84, "Np 5f": 14, "F 2p": 1, "La 5d": 1}, "shares_of_the_highest_filled_state_percent": {"Np 5f": 95, "F 2p": 4, "Np 6d": 1}, "shares_of_the_lowest_empty_state_percent": {"La 4f": 98, "Np 6d": 1, "F 2p": 1, "Np 5f": 1}, "other_spins_edge_below_the_valence_band_top_eV": 4.21, "other_spins_edge_above_the_conduction_band_bottom_eV": 0.01, "top_and_bottom_have_opposite_spins": false}, "structure": {"cell": {"a": 7.308, "b": 4.106, "c": 7.242}, "sites": [["La", "2a", 0, 0, 0], ["Np", "2b", 0.5, 0, 0.3468], ["F", "2a", 0, 0, 0.6691], ["F", "2b", 0.5, 0, 0.6765], ["F", "4c", 0.1713, 0, 0.3379], ["F", "4c", 0.3314, 0, 0.006]], "relaxed_in": "r²SCAN+U (U = 1 eV on Np)", "starting_structure": "a calculated one, made by putting other elements into a structure from the Materials Project or the Crystallography Open Database and relaxing it with the learned potential PET-OMat"}, "ground_state": {"method": "r²SCAN+U", "program": "dft", "energy_above_hull_meV_per_atom": 47, "magnetic_order": "ferromagnetic", "kind_of_order_is_decided_in_this_method": false}, "notes_on_the_results": {"notes": ["The remaining notes are on the crystal's structure and ground state.", "The magnetic order is undecided, since the lowest states are too close to rank with confidence.", "The electrons with a U may settle in several states, and this is the lowest that a search found in this cell. An order of f orbitals can distort a crystal far more here than it really does."]}, "run_times": {"this_property": ["r²SCAN+U single point with density of states (8 atoms, 196 k-points, 2,048-point k-mesh for the density of states, spin-polarised): 58 s on 16 vCPUs (Intel Xeon)."]}}